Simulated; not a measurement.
{"formula": "ScMo2AlC2", "space_group": "P6_3/mmc", "property": "Bader charges", "method": {"name": "r²SCAN, with Bader's analysis of the density", "program": "our DFT code", "known_error": "In our tests on over 100 crystals, our DFT code's and VASP's mean charges of an element differed by 0.01 e in the median, and by about 0.3 e at most, in perchlorates, where our DFT code's match a calculation with all the electrons."}, "notes": ["A Bader charge is not an oxidation state: in a salt it's usually smaller, and in an alloy it also counts how the atoms share the space.", "Our own script averages the atoms' charges, and gives any maximum of the density on a bond between two like atoms of a non-metal or metalloid to those atoms.", "Electrons between the atoms, as in an electride, count as an atom's unless the density has a maximum there."], "values": {"mean_charges_e": {"Sc": 1.67, "Mo": 0.52, "Al": 0.49, "C": -1.6}, "mean_basin_volumes_Å3": {"Sc": 8.7, "Mo": 15.7, "Al": 13.3, "C": 11.5}}, "structure": {"cell": {"a": 3.04, "c": 19.079}, "sites": [["Sc", "2a", 0, 0, 0], ["Mo", "4f", "1/3", "2/3", 0.1377], ["Al", "2b", 0, 0, 0.25], ["C", "4f", "1/3", "2/3", 0.5759]], "relaxed_in": "r²SCAN", "starting_structure": "a calculated one from the Open Quantum Materials Database"}, "ground_state": {"method": "r²SCAN", "program": "our DFT code", "energy_above_hull_meV_per_atom": 3, "magnetic_order": "none"}, "run_times": {"this_property": ["Our DFT code, r²SCAN single point with Bader charges (12 atoms, 768 k-points): 30 s on 4 vCPUs (AMD EPYC)."]}}